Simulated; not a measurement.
{"formula": "Sc2Mn2Co15", "space_group": "R-3m", "property": "relaxed structure and formation energy", "method": {"name": "r²SCAN", "program": "dft", "known_error": "On magnetic metals in our tests, it missed measured formation enthalpies by 0.08 eV per atom and volumes by 2% on average. Its competing phases and elements may have used any of our builds. Put on one zero, their energies agreed within 0.13 meV per atom in nine of ten, but about one magnetic run in fifty ended in another state."}, "notes": ["A learned potential took the relaxation's first steps, and DFT finished it. No distortion of lower symmetry was looked for, except any that an order of spins or orbitals brings, so the crystal may be unstable against one.", "The hull is built from a list of measured and predicted phases of these elements, in the same method. Most of those were relaxed by a learned potential and then loosely by DFT, which in a few left the potential's cell as it was.", "In our tests the cohesive energies of 22 transition metals missed by 0.4 eV per atom on average, and a compound carries its elements' errors in proportion.", "The states at the Fermi level are averaged over about 0.1 eV.", "A label such as Co1 counts that element's sites, in the structure's order.", "The formation energy is relative to hcp Sc (ferromagnetic in r²SCAN, unlike the real metal; the moments lower that metal by about 40 meV per Sc atom), antiferromagnetic δ-Mn (lower in r²SCAN than its usual form) and ferromagnetic fcc Co (lower in r²SCAN than its usual form).", "Our list of phases has no other structure of this formula, so none was compared.", "r²SCAN puts the magnetic metals Cr, Fe and Co too low in energy beside many of their compounds, so one that has been made can seem unstable, most of all where that element is among its competing phases. In our tests, the formation energies of CoSb, Co₂P, Zr₂Co, HfCo₂, FeGe, FeSi and Cr₃Si lay about 0.1 to 0.2 eV per atom above measured ones, but those of Pt's alloys with Cr or Fe (CrPt₃, FePt, FePt₃ and Fe₃Pt) lay about as far below.", "r²SCAN can give a metal moments that are too large, or that the real one lacks, and can choose the wrong order."], "structure": {"cell": {"a": 8.236, "c": 12}, "sites": [["Sc", "6c", 0, 0, 0.3529], ["Mn", "6c", 0, 0, 0.1069], ["Co", "9d", 0.5, 0, 0.5], ["Co", "18f", 0.2881, 0, 0], ["Co", "18h", 0.1617, 0.8383, 0.4794]], "relaxed_in": "r²SCAN", "before_relaxation": {"source": "a calculated one from the Alexandria database", "space_group": "R-3m", "cell": {"a": 8.23, "c": 12.071}, "sites": [["Sc", "6c", 0, 0, 0.3494], ["Mn", "6c", 0, 0, 0.1062], ["Co", "9d", 0.5, 0, 0.5], ["Co", "18f", 0.2918, 0, 0], ["Co", "18h", 0.1628, 0.8372, 0.4824]]}}, "values": {"formation_energy_eV_per_atom": -0.111, "energy_above_hull_meV_per_atom": 38, "cohesive_energy_eV_per_atom": 4.61, "band_gap_eV": 0.0, "states_at_fermi_level_per_eV_per_atom": 0.6, "unenhanced_sommerfeld_coefficient_mJ_per_K2_per_mol_of_atoms": 1.4, "density_g_per_cm3": 7.66, "volume_Å3_per_atom": 12.37, "magnetic_order": "ferromagnetic", "kind_of_order_is_decided_in_this_method": true, "net_moment_μB_per_formula_unit": 31.28, "dimensions_of_bonding": 3, "is_polar": false, "nearest_neighbours_Å": {"Co–Co": 2.35, "Mn–Co": 2.48, "Sc–Co": 2.76}, "neighbours": {"Sc": "18 Co at 2.76 to 3.26 Å, 1 Mn at 2.95 Å and 1 Sc at 3.53 Å", "Mn": "12 Co (3 at 2.48, 3 at 2.63 and 6 at 2.70 Å), 1 Mn at 2.57 Å and 1 Sc at 2.95 Å", "Co1": "8 Co (4 at 2.35 and 4 at 2.43 Å), 2 Mn at 2.48 Å and 2 Sc at 3.26 Å [icosahedron]", "Co2": "8 Co at 2.35 to 2.57 Å, 2 Mn at 2.70 Å and 2 Sc at 2.96 Å [distorted icosahedron]", "Co3": "8 Co at 2.36 to 2.57 Å, 1 Mn at 2.63 Å and 3 Sc (1 at 2.76, 1 at 3.06 and 1 at 3.15 Å)"}, "lowest_mixture_of_other_formulas": [{"formula": "ScMnCo4", "space_group": "F-43m", "share_of_atoms": 0.632, "formation_energy_eV_per_atom": -0.236, "structure_is_by_analogy": true}, {"formula": "Co", "share_of_atoms": 0.368}], "energy_above_that_mixture_meV_per_atom": 38}, "run_times": {"relaxation_and_ground_state": ["The learned potential PET-OMat, first guess at the structure, which DFT may not use (19 atoms): 11 s on 4 vCPUs (Intel Xeon).", "r²SCAN single point (19 atoms, 50 k-points, spin-polarised): 80 s on 4 vCPUs (Intel Xeon).", "r²SCAN single point, 2 runs (19 atoms, 200 k-points, spin-polarised, light settings): 29 s to 5.2 min each on 16 vCPUs (Intel Xeon).", "r²SCAN relaxation, 3 runs (19 atoms, 175 k-points, spin-polarised): from 24 s (6 steps) to 66 s (9 steps) on 16 vCPUs (Intel Xeon), summing to 2.5 min.", "r²SCAN single point, 15 runs (spin-polarised): from 9 s to 4.5 min (both of those: 19 atoms, 200 k-points, light settings) on 16 vCPUs, summing to 11 min.", "r²SCAN single point with band energies (19 atoms, 500 k-points, bands at 110 k-points, spin-polarised): 1.8 min on 16 vCPUs (Intel Xeon).", "Together these used 5.6 vCPU-hours."]}}